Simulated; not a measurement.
{"formula": "AsSeI", "space_group": "P2_1/c", "property": "relaxed structure and ground state", "method": {"name": "MS2", "program": "VASP 6.6.1", "in_general": "The crystal is relaxed with density functional theory in VASP, a plane-wave PAW code, using MS2, a meta-GGA functional, with spin. DFT starts from a learned potential's guess (PET-MAD or PET-OMat) where that lies near the starting structure, and from the starting structure too where the guess goes far. A few collinear magnetic orders are tried wherever a moment survives, and the relaxation keeps the starting symmetry unless such an order lowers it. All this is at 0 K, for perfectly ordered crystals, without zero-point energy, spin–orbit coupling, a Hubbard U or long-range dispersion forces. VASP gives the energies, forces and stresses, and our own optimiser moves the atoms and the cell, with the stress corrected for the finite cutoff. In our tests, runs on one structure settled in states up to 0.17 eV per atom apart, and volumes were up to 8% too small.", "caveats": ["Spin–orbit coupling, which is left out, may narrow this gap. In our tests on 207 iodides, pooled over methods from PBE and r²SCAN to hybrids and G₀W₀, it took 0.2 eV off the gap in the median, and up to 0.5."]}, "structure": {"cell": {"a": 9.291, "b": 4.141, "c": 13.696, "beta": 133.45}, "sites": [["As", "4e", 0.221, 0.1607, 0.3651], ["Se", "4e", 0.0854, 0.571, 0.1918], ["I", "4e", 0.3632, -0.0257, 0.0784]], "relaxed_in": "MS2", "starting_structure": "a measured one from the Crystallography Open Database", "before_relaxation": {"space_group": "P2_1/c", "cell": {"a": 8.839, "b": 4.189, "c": 12.729, "beta": 129.99}, "sites": [["As", "4e", 0.2187, 0.1378, 0.3608], ["Se", "4e", 0.0844, 0.5389, 0.1814], ["I", "4e", 0.3577, 0.0106, 0.0819]]}}, "values": {"volume_Å3_per_atom": 31.88, "density_g_per_cm3": 4.88, "formation_energy_eV_per_atom": -0.161, "band_gap_eV": 1.82, "least_direct_gap_eV": 1.84, "magnetic_order": "none"}, "measured": ["Measured at an unlisted temperature: a = 8.839 Å, b = 4.189 Å, c = 12.729 Å and β = 129.99° (Doklady Akademii Nauk SSSR 251, 1396, 1980; COD 1530126). The relaxed volume is 5.9% larger. In the measured cell, the relaxed fractional coordinates put every atom within 0.19 Å of its measured place."], "notes_on_the_results": {"notes": ["Relaxed AsSeI: space group P2_1/c, 12 atoms in the primitive cell, 31.88 Å³ per atom, 4.88 g/cm³", "Neighbours: As has 2 Se at 2.41 and 2.45 Å and 1 I at 2.69 Å [AsSe₂I trigonal pyramid]. Se has 2 As at 2.41 and 2.45 Å (97° apart). I has 1 As at 2.69 Å.", "The strongest bonds, judged by their lengths, form chains, and the shortest contact between those is As–I at 3.62 Å.", "Formation energy: −0.161 eV per atom, from grey As (space group R-3m), trigonal Se (space group P3_121) and solid I₂ (space group Cmce).", "Magnetism: no moments survive from a start with parallel spins.", "Band gap (MS2): 1.82 eV, indirect, from a point near k = (0.07, 0, −0.29) to the zone-boundary point k = (0.5, 0, −1). The least direct gap is 1.84 eV, at the zone-boundary point k = (0.5, 0, −1). Spin–orbit coupling, which is left out, may narrow this gap. In our tests on 207 iodides, pooled over methods from PBE and r²SCAN to hybrids and G₀W₀, it took 0.2 eV off the gap in the median, and up to 0.5. Here k is in the reciprocal axes of the conventional cell."]}, "run_times": {"this_calculation": ["VASP, MS2 single point (12 atoms, 12 k-points, spin-polarised, light settings): 5.0 min on 4 vCPUs (AMD EPYC).", "The learned potential PET-OMat, finite-difference Hessian to precondition DFT's relaxation, 2 runs (12 atoms): 7 to 13 s each on 4 vCPUs (AMD EPYC).", "VASP, MS2 relaxation, 2 runs (12 atoms): 6.2 min (12 k-points, 8 steps) and 7.0 min (60 k-points, 6 steps) on 16 vCPUs (Intel Xeon).", "VASP, MS2 single point with band energies (12 atoms, 24 k-points, bands at 129 k-points): 9.5 min on 16 vCPUs (AMD EPYC).", "Together these used 6.4 vCPU-hours."]}}